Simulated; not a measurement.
{"formula": "Pr2Si2O7", "space_group": "P2_1/c", "property": "effective masses", "method": {"name": "r²SCAN without spin–orbit coupling or phonons, as the bare bands' conductivity masses, averaged over each edge's carriers at 300 K", "program": "Our DFT code and BoltzTraP2 26.3.1"}, "notes": ["A carrier's mass is the harmonic mean over directions.", "The distance to the next band is the least at one k-point, among the states within 0.1 eV of the edge.", "A density-of-states mass gives the effective density of states at 300 K, and can lie under the conductivity mass where a band isn't parabolic.", "Real 4f levels, which are left out, can lie within the gap, and then take the place of a band edge.", "The remaining notes are on the crystal's structure and ground state.", "Pr is calculated as trivalent, with its 4f electrons held in the core, so their moment and levels are left out. Its PAW file is pslibrary's, regenerated with an added f projector that was set by agreement with VASP.", "Pr's filled 4f level can really lie above the anions' bands, and narrow the gap greatly.", "The gap in r²SCAN is usually too narrow, unless a real 4f level lies inside it."], "caution": "Some of these results are doubtful; see the notes after them.", "structure": {"cell": {"a": 5.425, "b": 8.727, "c": 14.139, "beta": 112.29}, "sites": [["Pr", "4e", 0.0188, 0.1894, 0.2681], ["Pr", "4e", 0.3478, 0.1066, 0.5893], ["Si", "4e", 0.2982, 0.7452, 0.0268], ["Si", "4e", 0.407, 0.5055, 0.6793], ["O", "4e", 0.0752, 0.6538, 0.0565], ["O", "4e", 0.2415, 0.7369, 0.9067], ["O", "4e", 0.2433, 0.5862, 0.7409], ["O", "4e", 0.2761, 0.0277, 0.7519], ["O", "4e", 0.3195, 0.1717, 0.1729], ["O", "4e", 0.3344, 0.5789, 0.5663], ["O", "4e", 0.4258, 0.1442, 0.4201]], "relaxed_in": "r²SCAN", "starting_structure": "a measured one from the Crystallography Open Database"}, "values": {"electron_mass_mₑ": 1.0, "electron_masses_by_direction_mₑ": {"at 17° from c": 0.83, "at 17° from the normal to the bc plane": 1.1, "along b": 1.3}, "electron_density_of_states_mass_mₑ": 0.84, "effective_density_of_conduction_states_at_300_K_per_cm3": 1.9e+19, "conduction_bottom_at": "Γ", "distance_to_the_next_conduction_band_eV": 0.08, "hole_mass_mₑ": 8.8, "hole_masses_by_direction_mₑ": {"at 32° from the normal to the bc plane": 6.4, "along b": 7.2, "at 15° from [10−1]": 22}, "hole_density_of_states_mass_mₑ": 12, "effective_density_of_valence_states_at_300_K_per_cm3": 1e+21, "valence_top_at": "Γ", "distance_to_the_next_valence_band_eV": 0.0}, "ground_state": {"method": "r²SCAN", "program": "our DFT code", "energy_above_hull_meV_per_atom": 0, "magnetic_order_without_4f_moments": "none"}, "notes_on_the_results": {"notes": ["The remaining notes are on the crystal's structure and ground state.", "Only estimates put some other structures of this formula higher, so one may still be lower. They rest partly on a stored DFT result in VASP's r²SCAN, shifted by a fit to the scale of our DFT code's r²SCAN, and partly on a structure that a learned potential relaxed, and DFT didn't."], "on_the_method": {"known_error": "We have no test on bands as narrow as its holes', whose masses depend strongly on the functional, and whose real carriers often hop as small polarons."}}, "run_times": {"this_property": ["Our DFT code, r²SCAN single point with band energies, 6 runs (44 atoms, 20 k-points): from 11 s (bands at 1 k-point) to 2.4 min (bands at 320 k-points) on 16 vCPUs (AMD EPYC), summing to 6.0 min.", "BoltzTraP2, band interpolation and Boltzmann transport (44 atoms, 20 bands, 384 irreducible k-points): 7 s on 4 vCPUs (AMD EPYC).", "Together these used 97 vCPU-minutes."]}}